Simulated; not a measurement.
{"formula": "Rb2Co2RhS4", "space_group": "Fmmm", "property": "effective masses", "method": {"name": "r²SCAN without spin–orbit coupling or phonons, as the bare bands' conductivity masses, averaged over each edge's carriers at 300 K", "program": "The DFT code and BoltzTraP2 26.3.1", "known_error": "We have no test on magnets or on bands as narrow as its holes', whose masses depend strongly on the functional, and whose real carriers often hop as small polarons."}, "notes": ["A carrier's mass is the harmonic mean over directions.", "The distance to the next band is the least at one k-point, among the states within 0.1 eV of the edge.", "A density-of-states mass is that of one band with both spins which would hold as many carriers.", "The moments are held in their order, which a real crystal may have lost at 300 K. Another order, even of nearly the same energy, can halve or double a heavy mass.", "Coordinates of k are in the reciprocal axes of the conventional cell.", "The remaining notes are on the crystal's structure and ground state.", "r²SCAN's large moments can open a gap in a chalcogenide or pnictide of Fe, Co or Ni that is really a metal, as FeSe is, though a real gap may also be over twice as wide.", "r²SCAN can choose the wrong magnetic order, or give one to a crystal that really has none."], "caution": "Some of these results are doubtful; see the notes after them.", "values": {"electron_mass_mₑ": 1.2, "electron_masses_by_direction_mₑ": {"along b": 0.48, "along a": 2.3, "along c": 17}, "electron_density_of_states_mass_mₑ": 1.2, "effective_density_of_conduction_states_at_300_K_per_cm3": 3.4e+19, "conduction_bottom_at": "zone-boundary point k = (0, 1, 1)", "distance_to_the_next_conduction_band_of_its_spin_eV": 0.51, "distance_to_the_conduction_bottom_of_the_other_spin_eV": 0.46, "hole_mass_mₑ": 3.8, "hole_masses_by_direction_mₑ": {"along b": 1.8, "along a": 5.1, "along c": 22}, "hole_density_of_states_mass_mₑ": 4.0, "effective_density_of_valence_states_at_300_K_per_cm3": 2e+20, "valence_top_at": "zone-boundary point k = (0, 1, 0)", "distance_to_the_next_valence_band_of_its_spin_eV": 0.01, "distance_to_the_valence_top_of_the_other_spin_eV": 0.09}, "structure": {"cell": {"a": 5.756, "b": 10.114, "c": 14.04}, "sites": [["Rb", "8i", 0, 0, 0.3385], ["Co", "8e", 0.25, 0.25, 0], ["Rh", "4a", 0, 0, 0], ["S", "16m", 0, 0.1748, 0.1067]], "relaxed_in": "r²SCAN", "starting_structure": "a calculated one from the Open Quantum Materials Database"}, "ground_state": {"method": "r²SCAN", "program": "dft", "energy_above_hull_meV_per_atom": 8, "magnetic_order": "ferromagnetic", "kind_of_order_is_decided_in_this_method": false}, "notes_on_the_results": {"notes": ["The gap of these bands, 0.66 eV, is well under HSE06's, 1.57, but HSE06 can overstate the gaps of such compounds, so either may be the nearer.", "The remaining notes are on the crystal's structure and ground state.", "The magnetic order is undecided, since the lowest states are too close to rank with confidence."]}, "run_times": {"this_property": ["r²SCAN single point with band energies, 6 runs (9 atoms, 240 k-points, spin-polarised): from 7 s (bands at 51 k-points) to 55 s (bands at 320 k-points) on 16 vCPUs (AMD EPYC), summing to 2.0 min.", "r²SCAN single point with band energies (9 atoms, 240 k-points, bands at 1 k-point, spin-polarised): 40 s on 4 vCPUs (Intel Xeon).", "BoltzTraP2, band interpolation and Boltzmann transport (9 atoms, 8 bands, 670 irreducible k-points): 22 s on 4 vCPUs (AMD EPYC).", "Together these used 36 vCPU-minutes."]}}